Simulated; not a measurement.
{"formula": "NaLa(SO4)2·H2O", "space_group": "P3_121", "property": "band gap", "method": {"name": "HSE06, without phonons or spin–orbit coupling, but for the values that name the coupling", "program": "dft"}, "caution": "The crystal's structure or ground state is in some doubt; see the notes after the results.", "structure": {"cell": {"a": 7.075, "c": 12.956}, "sites": [["Na", "3a", 0.4759, 0, "1/3"], ["La", "3b", 0.435, 0, "5/6"], ["H", "6c", 0.06, 0.9534, 0.5311], ["S", "6c", 0.0119, 0.4551, 0.413], ["O", "3b", 0.0762, 0, "5/6"], ["O", "6c", 0.1171, 0.6191, 0.8459], ["O", "6c", 0.1322, 0.3953, 0.9854], ["O", "6c", 0.1345, 0.64, 0.3412], ["O", "6c", 0.1607, 0.4068, 0.473]], "relaxed_in": "r²SCAN", "starting_structure": "a measured one from the Crystallography Open Database"}, "values": {"band_gap_eV": 7.74, "gap_type": "direct", "valence_top_at": "Γ", "conduction_bottom_at": "Γ", "least_direct_gap_eV": 7.74, "band_gap_with_spin_orbit_eV": 7.67}, "ground_state": {"method": "r²SCAN", "program": "dft", "energy_above_hull_meV_per_atom": 0, "band_gap_eV": 5.59, "magnetic_order": "none"}, "notes_on_the_results": {"notes": ["The gap with spin–orbit coupling is HSE06's, less the 0.07 eV that the coupling takes from the gap in r²SCAN on this structure.", "The remaining notes are on the crystal's structure and ground state.", "Learned potentials relaxed some other structures of this formula and put them higher, and DFT didn't calculate them, so one may still be lower."], "on_the_method": {"known_error": "In our tests on 19 crystals other than halides to which it gave over 6 eV, HSE06 missed the measured gap, mostly an edge of absorption, by 0.65 eV on average, and was usually too narrow."}}, "run_times": {"this_property": ["HSE06 single point with band energies (45 atoms, 18 k-points, bands at 2 k-points): 89 s on 16 vCPUs (AMD EPYC).", "r²SCAN+SOC single point with band energies (45 atoms, 36 k-points, with a search for the band edges over many further k-points): 2.8 min on 16 vCPUs (AMD EPYC).", "Together these used 68 vCPU-minutes.", "Of these, the runs added for a study of the band edges with spin–orbit coupling (methods run: r²SCAN+SOC) used 44 vCPU-minutes.", "A calculation may also rest on runs that weren't added for it."]}}